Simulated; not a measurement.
{"formula": "Tl3U2NpTe6", "space_group": "C2/m", "property": "band gap", "method": {"name": "HSE06, without phonons or spin–orbit coupling", "program": "dft", "known_error": "We have no test on such magnets, and in our tests on four magnetic dioxides of actinides HSE06 missed the measured gap by 0.3 eV on average."}, "notes": ["Whether the gap is direct is judged in the zone of the magnetic cell, which is twice as large as the crystal's primitive cell and folds its bands.", "Spin–orbit coupling, which is left out, may narrow or close this gap.", "In our tests on 202 insulators with thallium, it took 0.15 eV off the gap in the median, and up to 1.0.", "HSE06 with spin–orbit coupling isn't set up here for magnets.", "The remaining notes are on the crystal's structure and ground state.", "A partly filled 5f shell has several states in r²SCAN, and a calculation can end in one that is up to 0.1 eV per atom above the lowest, with another gap and another ranking of the magnetic orders.", "The ground state's moments on uranium and neptunium are the spins alone, without the orbital moments that spin–orbit coupling brings. The real moments on uranium and neptunium, and their order, may be quite different, or they may vanish.", "The ground state's band edges weren't searched for again with spin–orbit coupling, so its gap with that may be too wide. The ground state's two gaps alone don't show whether spin–orbit coupling has inverted the bands.", "r²SCAN+rVV10 can choose the wrong magnetic order, or give one to a crystal that really has none."], "structure": {"cell": {"a": 7.787, "b": 13.475, "c": 8.545, "beta": 107.61}, "sites": [["Tl", "2a", 0, 0, 0], ["Tl", "4g", 0, 0.3328, 0], ["U", "4h", 0, 0.1663, 0.5], ["Np", "2d", 0, 0.5, 0.5], ["Te", "4i", 0.2406, 0, 0.7224], ["Te", "8j", 0.2407, 0.3334, 0.7218]], "relaxed_in": "r²SCAN+rVV10", "starting_structure": "a calculated one from the Alexandria database"}, "values": {"band_gap_eV": 1.0, "gap_type": "indirect", "least_direct_gap_eV": 1.12, "band_gap_with_spin_orbit_eV": null}, "ground_state": {"method": "r²SCAN+rVV10", "program": "dft", "energy_above_hull_meV_per_atom": 0, "band_gap_eV": 0.39, "band_gap_with_spin_orbit_eV": 0.12, "magnetic_order": "antiferromagnetic"}, "run_times": {"this_property": ["HSE06 single point with band energies, with its SCF unconverged, 2 runs (24 atoms, 12 k-points, bands at 6 k-points, spin-polarised): 3.9 to 7.2 min each on 32 vCPUs (Intel Xeon).", "PBEsol+U single point (24 atoms, 4 k-points, spin-polarised): 7.3 min on 16 vCPUs (Intel Xeon).", "PBEsol+U single point (24 atoms, 4 k-points, spin-polarised): 37 s on 4 vCPUs (Intel Xeon).", "PBEsol+U search for the lowest filling of the orbitals (24 atoms, 4 k-points, spin-polarised, light settings): 5.4 min on 4 vCPUs (Intel Xeon).", "HSE06 single point with band energies (24 atoms, 12 k-points, bands at 6 k-points, spin-polarised): 33 min on 32 vCPUs (Intel Xeon).", "Together these used 26 vCPU-hours."]}}